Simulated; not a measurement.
{"formula": "Ti2SiSb3", "space_group": "P-4m2", "property": "optical response and colour of a metal", "method": {"name": "r²SCAN", "program": "dft", "known_error": "In our tests on 21 metals, its reflectance near 633 nm missed the measured one by 4 percentage points in the median, but by 19 to 28 in copper, TiN and AuAl₂, and in an earlier test by 38 in VN."}, "notes": ["The spectrum is that of independent particles, without local fields or spin–orbit coupling. The free electrons' damping isn't calculated, but taken as 0.1 eV. The transitions between bands are smeared by 0.1 eV, and their lifetimes, which would smooth peaks and dips, are left out.", "A reflectance is a flat surface's at normal incidence, and the colour is that of its mirror reflection in daylight. They and ε are means over polarisations. The film is free-standing and has that mean ε, and the sunlight is AM1.5G. The sphere is far smaller than the wavelength, and a value for a range is a mean over photon energy. The dip is the lowest clear local minimum from 390 to 750 nm, and its place is only rough.", "The lowest plasmon is taken as the first energy at which ε₁ rises through zero with an ε₂ under 2, or under 5 if that zero is sharp. The strongest peak of energy loss can lie far higher. Over 8 eV ε₁ often grazes zero, so the plasmon can be many eV wide, and another zero could have counted. Its energy hasn't been tested against measurement."], "values": {"unscreened_plasma_energy_of_free_electrons_eV": 2.92, "least_unscreened_plasma_energy_over_polarisations_eV": 1.52, "polarisation_of_plasmon_and_onset": "across c", "lowest_plasmon_eV": 17.39, "interband_onset_eV": null, "reflectance_percent": {"450 nm": 55, "550 nm": 57, "633 nm": 59, "650 nm": 58}, "permittivity_at_633_nm": {"ε1": 19, "ε2": 37}, "dip_in_reflectance": {"wavelength_nm": 410, "reflectance_percent": 53}, "interband_ε2": {"0.5 eV": 23, "0.75 eV": 21, "1 eV": 15, "1.25 eV": 15, "1.5 eV": 20, "2 eV": 37, "3 eV": 23, "5 eV": 14}, "colour_CIELAB": {"L*": 80, "a*": 1, "b*": 3, "C*": 3}, "sunlight_absorbed_by_an_opaque_piece_percent": 46, "daylight_through_a_10_nm_film_percent": 13, "width_of_hyperbolic_range_eV": 0.0, "absorption_of_a_small_sphere_in_water_um2_per_um3": {"400 to 700 nm": 8.2, "700 to 1350 nm": 2.5}, "mean_interband_ε2_from_800_to_2500_nm": 18}, "structure": {"cell": {"a": 3.799, "c": 8.248}, "sites": [["Ti", "2g", 0, 0.5, 0.2509], ["Si", "1a", 0, 0, 0], ["Sb", "1b", 0.5, 0.5, 0], ["Sb", "2g", 0, 0.5, 0.6143]], "relaxed_in": "r²SCAN", "starting_structure": "a guess, made by putting other elements into a structure that a learned potential had relaxed, and scaling its cell"}, "ground_state": {"method": "r²SCAN", "program": "dft", "energy_above_hull_meV_per_atom": 84, "magnetic_order": "none"}, "notes_on_the_results": {"notes": ["The free electrons' plasma energy is 2.92 eV (3.4 across c and 1.5 along c). The plasmon is given for light polarised across c, where the crystal conducts best. That polarisation's ε₁ first rises through zero at 0.58 eV, but with an ε₂ of 29 that is too damped to count as a plasmon. The lowest zero that is sharp, or has little loss, is the plasmon at 17.39 eV.", "Up to 8 eV, the mean ε₂ of the transitions between bands has a local peak of 37 at 2.0 eV. For light polarised across c, the ε₂ of the transitions between bands is already over 1 at 0.3 eV, the lowest energy that is looked at, so no onset is given. A clear window, in which it stays under 1 just above the plasmon, is looked for only where the plasmon lies under 5 eV.", "At 633 nm, depending on the polarisation, it reflects 58% across c and 60% along c, a contrast of 2 points.", "The absorption of a small sphere of it in water has no strong, clear peak between 0.5 and 5 eV, but rises to 36 μm² per μm³ by 5 eV. The sphere's plasmon needs ε₁ near −3.5 and a small ε₂.", "From 0.3 eV, the lowest energy that is looked at, to 0.57 eV, ε₁ is negative for one polarisation and positive for another, and that is the widest of several such stretches. But to count as hyperbolic it has to be larger in size than ε₂ in both, and no such range is 0.05 eV wide. Within that stretch it comes nearest at 0.47 eV, where ε is −18 + 32i across c and 16 + 30i along c."]}, "run_times": {"this_property": ["r²SCAN single point with independent-particle optics (6 atoms, 486 k-points, 82 bands, k·p interpolation between the k-points): 48 s on 4 vCPUs (AMD EPYC)."]}}